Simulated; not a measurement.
{"formula": "YSc5In6", "space_group": "Immm", "property": "electric field gradients and quadrupole couplings", "method": {"name": "r²SCAN", "program": "dft", "known_error": "In our tests on 74 crystals, none a known magnet or with a U, 83 quadrupole couplings lay typically 10% from the measured ones, but small ones can be far off, and in four salts with nearly degenerate d orbitals Fe's Mössbauer splittings were mostly 1.6 to 3 times too large."}, "notes": ["The gradients are for atoms at rest. Vzz is the tensor's principal value of largest size. A coupling is the size of eQVzz/h, for the isotope's tabulated quadrupole moment Q (Stone, IAEA, INDC(NDS)-0833, 2021). A site's number counts its element's sites in the structure's order.", "Spin–orbit coupling is left out, which can move the gradients at and beside In. In our tests it moved some heavy elements' by next to nothing, and Bi's in Bi₂Se₃ by over half.", "The gradients are those of the magnetic state, whose order, uneven filling of the orbitals or slight distortion can give a site a gradient or an asymmetry that the structure's symmetry forbids. Where it makes a site's atoms differ, the largest is given. An NQR line leaves out the hyperfine field of that order, which would split it.", "The remaining notes are on the crystal's structure and ground state.", "r²SCAN can give a metal moments that are too large, or that the real one lacks, and can choose the wrong order."], "caution": "Some of these results are doubtful; see the notes after them.", "structure": {"cell": {"a": 4.576, "b": 8.772, "c": 13.745}, "sites": [["Y", "2a", 0, 0, 0], ["Sc", "2d", 0.5, 0, 0.5], ["Sc", "4i", 0, 0, 0.3328], ["Sc", "4j", 0.5, 0, 0.1701], ["In", "4h", 0, 0.2447, 0.5], ["In", "8l", 0, 0.2525, 0.1685]], "relaxed_in": "r²SCAN", "starting_structure": "a calculated one from the Alexandria database"}, "values": {"sites": {"Y": {"Vzz_1e21_V_per_m2": 0.8, "asymmetry": 0.2}, "Sc1": {"Vzz_1e21_V_per_m2": 0.99, "asymmetry": 0.81, "isotope": "45Sc", "quadrupole_coupling_size_MHz": 5.24, "highest_NQR_line_MHz": 1.04}, "Sc2": {"Vzz_1e21_V_per_m2": 1.39, "asymmetry": 0.07, "isotope": "45Sc", "quadrupole_coupling_size_MHz": 7.37, "highest_NQR_line_MHz": 1.58}, "Sc3": {"Vzz_1e21_V_per_m2": 1.16, "asymmetry": 0.31, "isotope": "45Sc", "quadrupole_coupling_size_MHz": 6.16, "highest_NQR_line_MHz": 1.31}, "In1": {"Vzz_1e21_V_per_m2": -13.8, "asymmetry": 0.14, "Vzz_axis": "along b", "isotope": "115In", "quadrupole_coupling_size_MHz": 258, "highest_NQR_line_MHz": 42.9}, "In2": {"Vzz_1e21_V_per_m2": -13.5, "asymmetry": 0.05, "Vzz_axis": "along b", "isotope": "115In", "quadrupole_coupling_size_MHz": 252, "highest_NQR_line_MHz": 41.9}}}, "ground_state": {"method": "r²SCAN", "program": "dft", "energy_above_hull_meV_per_atom": 11, "magnetic_order": "antiferromagnetic"}, "notes_on_the_results": {"notes": ["By Löwdin's projections, In1's p orbital along the axis of Vzz holds 1.01 electrons, and the two across it 0.74 each on average; In2's p orbital along the axis of Vzz holds 1.02 electrons, and the two across it 0.75 each on average. These counts move charge from anions to cations, so they compare only between sites with like neighbours, and to about 0.03 electron. In our tests such counts followed large changes of a gradient, but not always those of about 10%.", "At Y, Sc1, Sc2 and Sc3, a coarser mesh of k-points may change the gradient by up to a quarter, or by 0.04 × 10²¹ V/m² where it is small.", "Where the asymmetry is near 1, Vzz's sign and axis say little."]}, "run_times": {"this_property": ["r²SCAN single point with electric field gradients, 2 runs (24 atoms, spin-polarised): 55 s (162 k-points) and 2.0 min (336 k-points) on 16 vCPUs (AMD EPYC).", "r²SCAN single point (24 atoms, 162 k-points, spin-polarised): 79 s on 16 vCPUs (AMD EPYC).", "Together these used 68 vCPU-minutes."]}}